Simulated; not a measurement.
{"property": "capture of carriers at a defect's level", "host": "α-quartz SiO₂", "formula": "SiO2", "space_group": "P3_221", "defect": "Ge on a site of Si next to an interstitial O", "symbol": "Ge_Si–O_i", "level": "(0/-1)", "series": ["Capture at the levels of Ge_Si–O_i in α-quartz SiO₂", "Capture at the (0/-1) level of Ge_Si in α-quartz SiO₂, alone and with a neighbouring defect", "Capture at the (0/-1) level of O_i in α-quartz SiO₂, alone and with a neighbouring defect"], "method": "Every value is calculated by DFT, and not measured, in our plane-wave PAW DFT code. Each is under its method's name: the screened hybrid HSE06; DD-r²SCAN, which is r²SCAN with a share of 1/ε∞ = 0.417 of unscreened exact exchange; the middle-range hybrid HISS; or plain r²SCAN, whose gap is too narrow. The cell has 144 sites, on r²SCAN's lattice, with one mean-value k-point and smooth cutoffs centred on 510 eV (HSE06 and HISS) and 540 eV (DD-r²SCAN and r²SCAN). Each charge's start came from a search of many sites, shapes and spins in r²SCAN and HSE06, on an earlier build. HSE06 relaxed those starts. To find two states that a downhill path joins, one charge's structure is then given the other charge and relaxed. Each method relaxed both states at those spins, and followed each along the line through the minima, with closed shells kept unpolarised. Lower electronic states were searched for at both minima's structures, and not at the other points. The points take a looser SCF tolerance than the default, which moved a test's energy by under 0.2 meV. Where the carrier leaves its orbital on the defect, the difference of the two curves is extended as a straight line. Levels have Kumagai and Oba's correction (Phys. Rev. B 89, 195205), and count from that method's own band edges. The ions beyond the cell are added, as a second vibration that a point charge displaces, to the relaxation energies, Huang–Rhys factors, light, barriers and cross-sections. Cross-sections follow Alkauskas, Yan and Van de Walle (Phys. Rev. B 90, 075202), on each method's anharmonic curves. All take HSE06's electron–phonon coupling with the bands within 26 meV of the edge, uncorrected for the cell's charge, and a point charge's Sommerfeld factor at HSE06's harmonic mean mass. That analysis is by our own code. There is no spin–orbit coupling, dispersion term, vibrational entropy or narrowing of the gap by vibrations.", "lab_check": {"result": "This kind missed most of the marks that were set before it was compared with measurements. Only its levels passed. The figures are HSE06's, mostly for Si, Ge and GaN, and no gate oxide or silicon nitride was checked.", "levels": "Passed in HSE06 and DD-r²SCAN, and missed in the other two. 55 of 57 were found, and missed by 0.13 eV on average (10% of the gap), and by up to 0.67. DD-r²SCAN's missed by 0.13, HISS's by 0.18 and r²SCAN's by 0.28. Differences within a host missed by 0.14 eV, which is 90% of their mean size, though those over 0.2 eV had the right sign in 93% of pairs. The only three in oxides (Ga₂O₃ and ZnO) were all about 0.4 eV too shallow (34 to 71% of their depth). HSE06's gaps of GaN and AlN are 8% too narrow, and the other hybrids' 5 to 16% too wide. Oxides' gaps may be further off.", "relaxation_energies": "Missed. 20 were too large by 0.17 eV on average (53% of the measured mean), as an offset and not a factor, and the other hybrids' were larger still. In GaN about 0.07 eV of that comes from how the measured ones are defined. Changes within a host were good to 28%, and those over 0.1 eV had the right sign in 96% of pairs. Ten phonon energies were 37% too low, largely as they leave out the ions beyond the cell.", "light": "Missed. All 16 energies were too low, by 0.45 eV on average (17%; DD-r²SCAN's missed by 12% and HISS's by 11%) and by up to 1.3 in ZnO, though changes over 0.2 eV within a host all had the right sign. Ten widths in GaN were within 11% on average, but their order was unreliable.", "cross_sections": "Missed badly. 30 of 44 got a value. The 16 that release under three times their relaxation energy were off by a median factor of 10, and by up to 10⁵. The other 14 were off by a median factor of about 6,000, and by up to 10¹⁰ or more, nearly all too low, as were all 7 at attractive centres.", "barriers": "Missed. The cross-sections' own had a value for only 11, which missed by 0.02 eV on average, or as much as their size. Of the 16 classical barriers on the curves, 8 were under 0.1 eV, and the rest were 0.12 to 2.3 eV. So a high barrier or a small cross-section here doesn't show that the real capture is slow."}, "known_error": "A random sample, of 69 levels of 25 defects, was repeated in HSE06 in a cell about twice as large, at one k-point. In gaps over 2 eV the levels moved by 0.3% of the gap on average, the relaxation energies by 1.5% of their mean and the barriers by 5% of theirs. In narrower gaps those were 1.3%, 7% and 27%, the last mostly in a few cases. Cross-sections typically moved under twofold, but at worst by over 10⁵ (in Ge). By the later, fuller set of those repeats, about one in nine distances between the minima, and one in seven Huang–Rhys factors, moved by 10% or more. Searching 26 crossings in all coordinates changed their barriers by about 20% of their mean, and lowered 5 by over 0.1 eV. In a small cell, VASP's HSE06 repeated 172 sums of the two relaxation energies to 0.3% of their mean in the wider gaps, and to 0.5% in the narrower. In one more it ended in another electronic state, and was 55% higher. A barrier that rests on an extended curve is rough. Searching 61 defects again, with three times the random moves, found a lower state at 7 of their 183 stable charges (4%).", "definitions": "Q is the mass-weighted distance along the straight line from the higher charge's minimum (x = 0) to the lower's (x = 1). A charge's relaxation energy is its energy at the other's structure above its own minimum. Its phonon energy is from the cell's curvature along Q about that minimum, and its Huang–Rhys factor counts the phonons in its relaxation. A barrier on the curves is the least classical energy at which the two states meet, with the carrier at its band's edge. Tunnelling or a crossing off the line can make a real activation energy far lower, and a repulsive centre's field adds to it. Marcus's is (released − λ)²/4λ, for the mean relaxation energy λ, where the two are within twofold. A capture is inverted if it releases more than the final charge's relaxation energy. Light's energies are vertical ones, between the level and that band's edge. They're given where they lie in the gap and both charges keep the carrier on the defect, and don't show that it glows. A width is at half height, for a Gaussian. It takes one vibration along the line for all those in the cell, and so is narrower than they would give wherever soft and stiff ones both take part. A cross-section is for direct capture by many phonons alone, into one final structure, and is the coefficient over √(3kT/m), with the density-of-states mass. It leaves out capture through excited or hydrogen-like states, other vibrations, Auger capture and light, so a real one can be far larger. The carrier is taken to be in its band, though many oxides trap holes by themselves. A host's atom between the sites, with an empty site beside it, has sometimes just swung aside by about 1 Å, with its bonds whole. A small v is a vacancy.", "notes_with_values_in_HSE06_unless_they_name_another_method": ["Some of these results are doubtful; see the notes after them."], "band_gap_eV": {"HSE06": 7.82, "DD-r²SCAN": 10.58, "HISS": 8.97, "r²SCAN": 6.61}, "level_above_valence_band_eV": {"HSE06": 3.86, "DD-r²SCAN": 5.48, "HISS": 4.65, "r²SCAN": 2.78}, "distance_between_the_minima_u½Å": {"HSE06": 6.1, "DD-r²SCAN": 6.13, "HISS": 6.19, "r²SCAN": 5.99}, "longest_move_of_an_atom_Å": {"HSE06": 0.62, "DD-r²SCAN": 0.63, "HISS": 0.61, "r²SCAN": 0.61}, "part_of_each_relaxation_energy_from_ions_beyond_the_cell_eV": 0.33, "states": [{"charge": 0, "net_spin_μB": 0, "structure_in_HSE06": "One Ge lies on a 4-fold site of Si, with 4 O at 1.72 to 1.76 Å. One O lies 0.87 Å from a 2-fold site of O, with 1 O at 1.45 Å and 1 Si at 1.65 Å. Those two atoms are 2.50 Å apart. Of the host's other atoms, these have drawn apart: Si–O from 1.62 to 2.33 Å.", "relaxation_energy_eV": {"HSE06": 3.37, "DD-r²SCAN": 4.0, "HISS": 3.94, "r²SCAN": 2.61}, "phonon_energy_meV": {"HSE06": 31, "DD-r²SCAN": 33, "HISS": 33, "r²SCAN": 30}, "Huang_Rhys_factor": {"HSE06": 100.0, "DD-r²SCAN": 110.0, "HISS": 110.0, "r²SCAN": 78.0}}, {"charge": -1, "net_spin_μB": 1, "structure_in_HSE06": "One O lies between the sites, with 1 Si at 1.70 Å, 1 Ge at 1.91 Å and 1 O at 2.04 Å. One O lies between the sites, with 1 Si at 1.79 Å, 1 Ge at 1.81 Å and 1 O at 2.04 Å. One Ge lies on a 4-fold site of Si, with 5 O at 1.76 to 1.91 Å. A 2-fold site of O is empty, 1.02 Å from the O, 1.04 Å from the O and 1.42 Å from the Ge.", "relaxation_is_a_rough_one_from_an_extended_curve_in": "HSE06, DD-r²SCAN, HISS and r²SCAN", "relaxation_energy_eV": {"HSE06": 6.06, "DD-r²SCAN": 6.24, "HISS": 6.09, "r²SCAN": 5.5}, "phonon_energy_meV": {"HSE06": 45, "DD-r²SCAN": 47, "HISS": 46, "r²SCAN": 44}, "Huang_Rhys_factor": {"HSE06": 130.0, "DD-r²SCAN": 130.0, "HISS": 130.0, "r²SCAN": 120.0}}], "electron_capture": {"reaction": "Ge_Si–O_i(0) + e⁻ → Ge_Si–O_i(-1)", "centre": "neutral", "energy_released_eV": {"HSE06": 3.97, "DD-r²SCAN": 5.1, "HISS": 4.32, "r²SCAN": 3.83}, "barrier_rests_on_an_extended_curve_in": "HSE06, DD-r²SCAN and r²SCAN", "barrier_on_the_curves_eV": {"DD-r²SCAN": 0.08}, "Marcus's_barrier_eV": {"HSE06": 0.03, "DD-r²SCAN": 0.0, "HISS": 0.02}, "absorbed_light_that_frees_the_carrier_eV": {"HSE06": 7.33, "DD-r²SCAN": 9.1, "HISS": 8.27, "r²SCAN": 6.43}, "direct_multiphonon_cross_section_at_300_K_cm²": {"HSE06": 7e-17, "DD-r²SCAN": 6.1e-15, "HISS": 6.7e-17, "r²SCAN": 5.2e-16}, "its_range_among_the_hybrids_in_decades": 2.0, "in_HSE06": {"coupling_eV_per_u½Å": 0.053, "coupling_taken_at": "Ge_Si–O_i(-1)", "Sommerfeld_factor_at_300_K": 1.0, "coefficient_at_300_K_cm³_per_s": 1.2e-09, "cross_section_cm²": {"150 K": 2.7e-18, "450 K": 3.3e-16}, "its_activation_energy_near_300_K_eV": 0.11}}, "hole_capture": {"reaction": "Ge_Si–O_i(-1) + h⁺ → Ge_Si–O_i(0)", "centre": "attractive", "energy_released_eV": {"HSE06": 3.86, "DD-r²SCAN": 5.48, "HISS": 4.65, "r²SCAN": 2.78}, "barrier_on_the_curves_eV": {"HSE06": 0.07, "r²SCAN": 0.01}, "Marcus's_barrier_eV": {"HSE06": 0.04, "DD-r²SCAN": 0.01, "HISS": 0.01}, "emitted_light_eV": {"HSE06": 0.49, "DD-r²SCAN": 1.48, "HISS": 0.71, "r²SCAN": 0.17}, "its_width_at_0_K_eV": {"DD-r²SCAN": 0.76}, "doubts_on_the_cross_section": "In HSE06, DD-r²SCAN and HISS the curves cross close to the minimum at which the coupling was taken, where a coupling that is linear in the move vanishes, so the cross-section may be off tenfold or more, mostly by being too small. A value over 1.0e-14 cm² passes what s-wave scattering allows at 300 K, so it only shows that the capture is very fast.", "direct_multiphonon_cross_section_at_300_K_cm²": {"HSE06": 1.7e-14, "DD-r²SCAN": 6.9e-17, "HISS": 9.8e-15}, "its_range_among_the_hybrids_in_decades": 2.4, "in_HSE06": {"coupling_eV_per_u½Å": 0.048, "coupling_taken_at": "Ge_Si–O_i(-1)", "Sommerfeld_factor_at_300_K": 63.0, "coefficient_at_300_K_cm³_per_s": 9.5e-08, "cross_section_cm²": {"150 K": 2.3e-14, "450 K": 1.6e-14}, "its_activation_energy_near_300_K_eV": -0.01}}, "agreement_between_methods": {"the_level_lies": {"in the gap's lower half": "HSE06 and r²SCAN", "in the gap's upper half": "DD-r²SCAN and HISS"}, "the_lower_barrier_on_the_curves_is": {"the hole's": "HSE06, HISS and r²SCAN", "the electron's": "DD-r²SCAN"}, "the_electron's_capture_is": {"not inverted": "HSE06, DD-r²SCAN, HISS and r²SCAN"}, "the_hole's_capture_is": {"inverted": "HSE06, DD-r²SCAN, HISS and r²SCAN"}, "range_of_λ_among_the_hybrids_as_percent_of_its_mean": 8}, "atoms_in_HSE06": {"orbital_that_takes_the_carrier": "By Löwdin's projections at x = 0.5 and one k-point, which can make like atoms differ, it has 49% on O1 (mostly p) and 46% on O2 (mostly p), and 0% on the half of the atoms that is furthest from the defect.", "bonds_and_near_distances_that_change_most_Å_from_0_to_-1": ["O1–O2 1.445 → 2.036", "O1–Ge1 2.495 → 1.914", "Si1–O2 2.334 → 1.789", "O6–Si1 1.602 → 1.682", "O5–Ge1 1.723 → 1.794", "O7–Si1 1.604 → 1.662"], "columns": "atom | place at x = 0, in Å from the defect's middle | move to x = 1, in Å | moments at x = 0 and 1, in μB | Bader charges likewise", "nearest_atoms": ["O1 | -0.09 1.03 -0.70 | 0.35 -0.42 -0.16 | 0.00 0.51 | -0.84 -1.13", "Ge1 | 0.09 -1.03 0.70 | -0.12 0.30 -0.22 | 0.00 0.00 | 2.61 2.63", "O2 | -0.72 0.52 0.49 | -0.61 0.01 -0.09 | 0.00 0.45 | -0.69 -1.14", "Si1 | -1.45 1.33 -1.57 | 0.16 -0.19 0.30 | 0.00 0.01 | 3.33 3.34", "O3 | 1.71 -0.68 1.14 | -0.13 0.15 0.01 | 0.00 0.00 | -1.48 -1.52", "O4 | 0.06 -2.02 -0.70 | -0.09 -0.05 0.06 | 0.00 0.00 | -1.48 -1.52", "O5 | -0.91 -1.67 1.95 | 0.07 0.14 -0.09 | 0.00 0.00 | -1.48 -1.52", "O6 | -0.75 1.92 -2.89 | 0.05 -0.11 0.19 | 0.00 0.01 | -1.67 -1.66", "O7 | -2.38 2.36 -0.77 | 0.18 0.10 -0.05 | 0.00 0.00 | -1.67 -1.67"]}, "curves_in_HSE06": {"columns": "x | Q in u½Å | the cell's energy in eV above its own minimum, of Ge_Si–O_i(0) | of Ge_Si–O_i(-1). Brackets mark a point that the curve leaves out, as one charge's electrons are changing their state there or before it, and a dash one that wasn't obtained.", "points": ["-0.75 | -4.56 | 2.575 | (6.611)", "-0.54 | -3.30 | 1.386 | (5.605)", "-0.36 | -2.17 | 0.603 | (4.924)", "-0.19 | -1.15 | 0.165 | (4.534)", "0.00 | 0.00 | 0.000 | (4.363)", "0.17 | 1.02 | 0.116 | (4.104)", "0.33 | 2.03 | 0.424 | 3.046", "0.50 | 3.05 | 0.878 | 1.905", "0.67 | 4.07 | 1.470 | 0.921", "0.83 | 5.09 | 2.206 | 0.246", "1.00 | 6.10 | 3.033 | 0.000", "1.13 | 6.88 | 3.668 | 0.153", "1.25 | 7.64 | 4.305 | 0.602", "1.38 | 8.45 | (5.071) | 1.391", "1.53 | 9.33 | – | 2.574"]}, "host_crystal": {"primitive_cell_Å": ["4.9192 0.0000 0.0000", "-2.4596 4.2602 0.0000", "0.0000 0.0000 5.4160"], "supercell_matrix": [[-2, 1, 0], [-2, -3, 0], [2, 1, 2]], "nearest_image_Å": 13, "means_over_directions_in_r²SCAN": {"optical_permittivity": 2.4, "static_permittivity": 4.5, "mean_longitudinal_optical_phonon_meV": 124}, "masses_of_one_band_and_valley_in_HSE06": {"electron": {"density_of_states": 0.49, "harmonic_mean": 0.49}, "hole": {"density_of_states": 4.2, "harmonic_mean": 3.0}}}, "notes_on_the_results": {"notes_with_values_in_HSE06_unless_they_name_another_method": ["At the other charge's structure Ge_Si–O_i(0) has a lower electronic state than the one whose values are given: by 0.16 eV in HSE06 (net spin 2 μB), 0.69 eV in DD-r²SCAN (net spin 0 μB), 0.41 eV in HISS (net spin 0 μB) and 0.16 eV in r²SCAN (net spin 2 μB).", "In HSE06 the carrier changes its orbital on the defect between the minima. The curves keep to one orbital, so barriers beyond that change are less sure.", "In HSE06, DD-r²SCAN, HISS and r²SCAN an atom moves by over 0.6 Å, so one straight vibration describes the change only roughly.", "A level that involves a strongly relaxed state can depend on the cell. "]}, "run_times": ["HSE06 relaxation and search for lower electronic states in our DFT code, 3 runs (145 atoms): 19 to 30 s each on one H100.", "HSE06 in our DFT code: both charges' relaxations, the points of both curves, and the searches for lower electronic states (145 atoms): 223 s on one H100.", "HSE06 relaxation of the perfect supercell, and band edges in the primitive cell, in our DFT code (144 atoms): 15 s on one H200.", "HSE06 electron–phonon couplings with the band edges in our DFT code (145 atoms): 78 s on one H100.", "DD-r²SCAN in our DFT code: both charges' relaxations, the points of both curves, and the searches for lower electronic states (145 atoms): 252 s on one H100.", "DD-r²SCAN relaxation of the perfect supercell, and band edges in the primitive cell, in our DFT code (144 atoms): 14 s on one H200.", "HISS in our DFT code: both charges' relaxations, the points of both curves, and the searches for lower electronic states (145 atoms): 224 s on one H100.", "HISS relaxation of the perfect supercell, and band edges in the primitive cell, in our DFT code (144 atoms): 24 s on one H200.", "r²SCAN in our DFT code: both charges' relaxations, the points of both curves, and the searches for lower electronic states (145 atoms): 649 s on 32 vCPUs (Intel Xeon 6975P-C).", "r²SCAN relaxation of the perfect supercell, and band edges in the primitive cell, in our DFT code (144 atoms): 10 s on 32 vCPUs (AMD EPYC)."]}